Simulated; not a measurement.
{"formula": "BaAg2InSn", "space_group": "Imm2", "property": "optical response and colour of a metal", "method": {"name": "r²SCAN", "program": "dft", "known_error": "In our tests on 21 metals, its reflectance near 633 nm missed the measured one by 4 percentage points in the median, but by 19 to 28 in copper, TiN and AuAl₂, and in an earlier test by 38 in VN."}, "notes": ["The spectrum is that of independent particles, without local fields or spin–orbit coupling. The free electrons' damping isn't calculated, but taken as 0.1 eV. The transitions between bands are smeared by 0.1 eV, and their lifetimes, which would smooth peaks and dips, are left out.", "A reflectance is a flat surface's at normal incidence, and the colour is that of its mirror reflection in daylight. They and ε are means over polarisations. The film is free-standing and has that mean ε, and the sunlight is AM1.5G. The sphere is far smaller than the wavelength, and a value for a range is a mean over photon energy. The dip is the lowest clear local minimum from 390 to 750 nm, and its place is only rough.", "r²SCAN puts the filled d bands of Ag too high, so any transitions from them begin too low, in a true metal by some tenths of an eV.", "The lowest plasmon is taken as the first energy at which ε₁ rises through zero with an ε₂ under 2, or under 5 if that zero is sharp. The strongest peak of energy loss can lie far higher. Over 8 eV ε₁ often grazes zero, so the plasmon can be many eV wide, and another zero could have counted. Its energy hasn't been tested against measurement."], "values": {"unscreened_plasma_energy_of_free_electrons_eV": 4.1, "least_unscreened_plasma_energy_over_polarisations_eV": 3.48, "polarisation_of_plasmon_and_onset": "along c", "lowest_plasmon_eV": 10.35, "interband_onset_eV": null, "reflectance_percent": {"450 nm": 52, "550 nm": 61, "633 nm": 50, "650 nm": 48}, "permittivity_at_633_nm": {"ε1": 9.7, "ε2": 19}, "dip_in_reflectance": {"wavelength_nm": 670, "reflectance_percent": 47}, "interband_ε2": {"0.5 eV": 21, "0.75 eV": 21, "1 eV": 22, "1.25 eV": 22, "1.5 eV": 19, "2 eV": 22, "3 eV": 12, "5 eV": 4.6}, "colour_CIELAB": {"L*": 81, "a*": -7, "b*": 5, "C*": 9}, "sunlight_absorbed_by_an_opaque_piece_percent": 45, "daylight_through_a_10_nm_film_percent": 19, "width_of_hyperbolic_range_eV": 0.0, "absorption_of_a_small_sphere_in_water_um2_per_um3": {"400 to 700 nm": 17, "700 to 1350 nm": 6.3}, "mean_interband_ε2_from_800_to_2500_nm": 22}, "structure": {"cell": {"a": 4.723, "b": 4.853, "c": 11.859}, "sites": [["Ba", "2a", 0, 0, 0], ["Ag", "2a", 0, 0, 0.3784], ["Ag", "2b", 0, 0.5, 0.7353], ["In", "2b", 0, 0.5, 0.2617], ["Sn", "2a", 0, 0, 0.614]], "relaxed_in": "r²SCAN", "starting_structure": "a calculated one from the Alexandria database"}, "ground_state": {"method": "r²SCAN", "program": "dft", "energy_above_hull_meV_per_atom": 26, "magnetic_order": "none"}, "notes_on_the_results": {"notes": ["The free electrons' plasma energy is 4.10 eV (3.5 along a, 4.3 along b and 4.5 along c). The plasmon is given for light polarised along c, where the crystal conducts best. That polarisation's ε₁ first rises through zero at 1.78 eV, but with an ε₂ of 17 that is too damped to count as a plasmon. The lowest zero that is sharp, or has little loss, is the plasmon at 10.35 eV.", "Up to 8 eV, the mean ε₂ of the transitions between bands has local peaks of 24 at 1.1 eV and 30 at 2.1 eV. For light polarised along c, the ε₂ of the transitions between bands is already over 1 at 0.3 eV, the lowest energy that is looked at, so no onset is given. A clear window, in which it stays under 1 just above the plasmon, is looked for only where the plasmon lies under 5 eV.", "At 633 nm, by axis, ε is 24 + 23i along a, 5.7 + 17i along b and −0.19 + 17i along c. Depending on the polarisation, it reflects 53% along a, 47% along b and 52% along c, a contrast of 6 points.", "The absorption of a small sphere of it in water has no strong, clear peak between 0.5 and 5 eV, but rises to 112 μm² per μm³ by 5 eV. The sphere's plasmon needs ε₁ near −3.5 and a small ε₂.", "From 0.62 eV to 1.78 eV, ε₁ is negative for one polarisation and positive for another, and that is the widest of several such stretches. But to count as hyperbolic it has to be larger in size than ε₂ in both, and no such range is 0.05 eV wide. Within that stretch it comes nearest at 0.78 eV, where ε is 9.2 + 16i along a, −10 + 28i along b and −16 + 27i along c."]}, "run_times": {"this_property": ["r²SCAN single point with independent-particle optics (5 atoms, 480 k-points, 240-point k-mesh for the optics, 82 bands, k·p interpolation between the k-points): 60 s on 4 vCPUs (AMD EPYC)."]}}